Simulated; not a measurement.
{"formula": "LiYUSe4", "space_group": "Imma", "property": "band gap", "method": {"name": "HSE06, without phonons or spin–orbit coupling", "program": "dft", "known_error": "We have no test on such magnets, and in our tests on four magnetic dioxides of actinides HSE06 missed the measured gap by 0.3 eV on average."}, "notes": ["Whether the gap is direct is judged in the zone of the magnetic cell, which is twice as large as the crystal's primitive cell and folds its bands.", "HSE06 with spin–orbit coupling isn't set up here for magnets.", "Spin–orbit coupling, which is left out, splits a partly filled f shell, and may change this gap markedly.", "The remaining notes are on the crystal's structure and ground state.", "A partly filled 5f shell has several states in r²SCAN, and a calculation can end in one that is up to 0.1 eV per atom above the lowest, with another gap and another ranking of the magnetic orders.", "The ground state's moments on uranium are the spins alone, without the orbital moments that spin–orbit coupling brings. The real moments on uranium, and their order, may be quite different, or they may vanish.", "r²SCAN puts the filled 5f levels of uranium too high and the empty ones too low, so the real gap may be much wider than r²SCAN's.", "The ground state's band edges weren't searched for again with spin–orbit coupling, so its gap with that may be too wide. The ground state's two gaps alone don't show whether spin–orbit coupling has inverted the bands.", "r²SCAN+rVV10 can choose the wrong magnetic order, or give one to a crystal that really has none."], "structure": {"cell": {"a": 8.144, "b": 8.416, "c": 11.551}, "sites": [["Li", "4e", 0, 0.25, 0.6335], ["Y", "4c", 0.25, 0.25, 0.25], ["U", "4a", 0, 0, 0], ["Se", "8h", 0, 0.0128, 0.244], ["Se", "8i", 0.2378, 0.25, 0.0026]], "relaxed_in": "r²SCAN+rVV10", "starting_structure": "a calculated one from the Alexandria database"}, "values": {"band_gap_eV": 2.22, "gap_type": "indirect", "least_direct_gap_eV": 2.3, "band_gap_with_spin_orbit_eV": null}, "ground_state": {"method": "r²SCAN+rVV10", "program": "dft", "energy_above_hull_meV_per_atom": 33, "band_gap_eV": 0.6, "band_gap_with_spin_orbit_eV": 0.09, "magnetic_order": "antiferromagnetic"}, "run_times": {"this_property": ["HSE06 single point with band energies, 2 runs (28 atoms, 15 k-points, bands at 5 k-points, spin-polarised): 67 to 87 min each on 32 vCPUs (Intel Xeon).", "PBEsol+U single point, 2 runs (28 atoms, 3 k-points, spin-polarised): 17 s to 8.5 min each on 4 vCPUs (Intel Xeon).", "PBEsol+U search for the lowest filling of the orbitals (28 atoms, 3 k-points, spin-polarised, light settings): 6.8 min on 4 vCPUs (Intel Xeon).", "Together these used 83 vCPU-hours."]}}